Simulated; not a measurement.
{"formula": "CsLiPtBr6", "space_group": "P312", "property": "refractive index and optical absorption", "method": {"name": "r²SCAN+rVV10 by independent particles, moved to HSE06's gap, without excitons, local fields, phonons or spin–orbit coupling", "program": "dft", "known_error": "In our tests on 54 crystals with direct gaps over 1.2 eV, it missed the refractive index measured below the gap by 3% on average, while Abbe numbers were about a quarter too high, and absorption near the edge was often only half the measured."}, "notes": ["If p, d or f levels of Pt form a band edge, spin–orbit coupling mixes them, which can brighten a weak or forbidden transition, though not one that parity forbids.", "The onsets share the error of HSE06's gap. In our tests on nine compounds of Pd, Pt or Ir without moments, none an oxide, fluoride or chloride, HSE06 missed the measured gap by 0.3 eV on average, either way.", "Coordinates of k are in the reciprocal axes of the conventional cell.", "The remaining notes are on the crystal's structure and ground state.", "In our tests on compounds of Rh, Ir, Pd, Pt or Au with oxygen or a halogen, the gap in r²SCAN+rVV10 was typically 30 to 50% narrower than HSE06's, which may itself be too wide.", "With spin–orbit coupling a gap in r²SCAN+rVV10 is usually too narrow, so it needn't be nearer the real one than the gap without."], "caution": "Some of these results are doubtful; see the notes after them.", "values": {"refractive_index_at_long_wavelengths": 1.99, "electronic_permittivity": 3.95, "refractive_index_at_589_nm": 2.14, "refractive_index_at_589_nm_by_polarisation": {"across c": 2.17, "along c": 2.08}, "birefringence_at_long_wavelengths": 0.046, "birefringence_at_589_nm": 0.086, "abbe_number": 6.2, "onset_of_direct_absorption_at_1_per_μm_eV": 2.87, "onset_above_band_gap_eV": 0.02, "onset_of_direct_absorption_at_10_per_μm_eV": 2.97, "direct_absorption_at_589_nm_per_μm": 0, "efficiency_of_an_ideal_solar_cell_0.5_μm_thick_by_direct_absorption_percent": 6.2}, "structure": {"cell": {"a": 6.644, "c": 8.14}, "sites": [["Cs", "1a", 0, 0, 0], ["Li", "1d", "1/3", "2/3", 0.5], ["Pt", "1f", "2/3", "1/3", 0.5], ["Br", "6l", 0.37, 0.0215, 0.6768]], "relaxed_in": "r²SCAN+rVV10", "starting_structure": "a calculated one from the Alexandria database"}, "ground_state": {"method": "r²SCAN+rVV10", "program": "dft", "energy_above_hull_meV_per_atom": 90, "magnetic_order": "none"}, "notes_on_the_results": {"notes": ["Every transition is moved up by 0.87 eV, which makes the least direct gap 2.84 eV, as in HSE06. That is also its band gap.", "The transition across r²SCAN+rVV10's least direct gap, at a point near k = (0.67, −0.33, 0.07), is weak: its Kane energy 2|p|²/m is 0.04 eV, as a mean over polarisations (0.00 across c and 0.12 along c). The first transition at that point whose mean Kane energy is 1 eV or more lies 2.44 eV higher.", "The polarisations' onsets lie close together: their spread, from where one reaches 1 per μm to where all do, is 0.03 eV.", "Up to 10 eV, the mean ε₂, smoothed by 0.1 eV, has peaks of 4.0 at 3.1 eV, 5.5 at 4.0 eV, 0.94 at 4.6 eV and 8.9 at 5.5 eV.", "Sunlight (AM1.5G) offers 2.8 mA/cm² above the band gap of 2.84 eV, of which a film 500 nm thick on a mirror, with no reflection at its front, absorbs 2.7. With only the radiative loss of a perfect absorber with that gap, a film's efficiency would be 6.2%.", "Spin–orbit coupling, which is left out, narrows the least direct gap by 0.11 eV, and may move the onsets by as much. The Abbe number would be lower, with the edge so near to blue light."]}, "run_times": {"this_property": ["HSE06 single point with band energies (9 atoms, 48 k-points, bands at 5 k-points): 39 s on 16 vCPUs (Intel Xeon).", "r²SCAN+rVV10 single point with independent-particle optics (9 atoms, 81 k-points, 95 bands, k·p interpolation between the k-points): 51 s on 4 vCPUs (Intel Xeon).", "r²SCAN+rVV10 single point with independent-particle optics (9 atoms, 81 k-points, 1 k-point for the optics, 24 empty bands): 39 s on 4 vCPUs (Intel Xeon).", "Together these used 16 vCPU-minutes."]}}